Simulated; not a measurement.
{"material": "amorphous SiO₂/largely crystalline HfO₂ with an oxide layer of 75% Lu and 25% Ba", "family": "dipole layers between amorphous silica and largely crystalline hafnia", "design": {"dopant": "Lu", "codopant": "Ba", "share": 25}, "added_cations_1e14_per_cm2": {"Ba": 1.81, "Lu": 5.44}, "method": "Learned potentials made this structure. NEP89 quenched the two films, and PET-MAD relaxed them, and then, with every mass set to 25 u, melted the middle of the stack at 5000 K, held it at 3200 K for 4.5 ps, cooled it to 1400 K in 9 ps and then to 100 K, and relaxed it. r²SCAN at 500 eV (PAW, Γ point, dipole correction) then relaxed it for up to 12 steps, towards 0.12 eV/Å. Atoms tagged 0 stayed where the potentials put them, and those tagged 2 moved as one body. The undoped stacks' and crystalline oxides' values were calculated beforehand in the DFT code, with the same PAW files. A threshold shift is the vacuum step of a blank, which is the same stack with a layer of HfO₂, less this stack's.", "check_against_measurements": "This method missed its check: for six elements, differences between mean shifts were 0.32 V off, where 0.25 was allowed and predicting no change gives 0.44. That supports a large change's direction, and not its size. The other quantities are unchecked. No measured shift was compared for Ba. No measured shift was compared for Lu.", "limits": "There is no silicon channel, gate metal or fixed charge, and the layer was put at the interface by hand. The potentials have no explicit long-range electrostatics. PET-MAD's energies favour large dipoles more than r²SCAN's do, so it probably exaggerates differences between layers. The slab's free faces can set its gap. The melt's height is fixed by an assumed volume for each oxide, which the added thickness mostly repeats.", "note": "This is one small glass. Its step scatters from glass to glass by 0.6 to 1.2 V, depending on the layer, so only the mean of many is a prediction. A state's shares are as the DFT code divides it among the atoms, and another division would give other shares.", "zero_of_the_shifts": "The blank only adds HfO₂ to HfO₂, which should shift nothing, yet its vacuum step lies 0.26 ± 0.05 V from that of the stack with no layer, for an unknown cause. So the zero of these shifts is unsure by about that much, and those from the blank were mostly more negative than the measured ones.", "threshold_shift_of_all_cells_V": {"mean": -0.548, "standard_error": 0.073, "cells": 128, "mean_from_the_stack_with_no_layer": -0.284}, "r2SCAN": {"vacuum_step_hafnia_less_silica_eV": -0.875, "slab_gap_eV": 4.116, "highest_filled_state_shares": {"Si": 0.0, "O": 0.94, "Hf": 0.05, "Ba": 0.0, "Lu": 0.01}, "lowest_empty_state_shares": {"Si": 0.0, "O": 0.41, "Hf": 0.58, "Ba": 0.0, "Lu": 0.0}, "threshold_shift_V": -0.373, "largest_force_left_eV_per_angstrom": 0.104, "dopants": {"Ba": {"effective_coordination_number": 5.88, "oxygen_bond_angstrom": 2.818, "share_of_its_oxygens_on_Si": 0.27, "share_of_its_oxygens_on_Hf": 0.82}, "Lu": {"effective_coordination_number": 5.08, "oxygen_bond_angstrom": 2.181, "share_of_its_oxygens_on_Si": 0.52, "share_of_its_oxygens_on_Hf": 0.48}}, "Si_O_Si_bridges": 42, "oxygens_on_one_Si": 12, "O_O_bonds": 0}, "structure_from_the_learned_potentials": {"cell_angstrom": [10.5, 10.5, 29.0], "elements": "Si O O O O O O Si O Si O O Si O Si Si O O O O O O O Si O Si Si Si O Si O O Si O Si O O O Si Si O O O O O O Si Si O O O O O O Si Si O O O O O Si Si O O O O Si O Si O Si Hf O O Hf O O Hf Hf Hf O O Hf O O Hf O O O O O O Hf Hf O O Hf O O O O O O O O Hf O O Hf O O Hf Hf O O Hf O O O O O O Hf O Hf O O O Hf O O O Hf Hf Hf Hf O O O O O Hf Hf O Ba O O Lu Lu Lu Lu O O O O Lu Lu O O O Ba O", "tags": "1110101010101110100110010101011000111110100101100001110011010011010000012111122211122211212122121112111211122212212212112221211112122121212122221111111111111111111", "positions_angstrom": [[9.05, 5.127, 11.252], [1.663, 10.4, 10.765], [9.357, 3.503, 16.236], [4.388, 4.452, 6.013], [9.504, 6.528, 10.6], [7.135, 4.186, 5.946], [1.648, 2.356, 11.673], [8.097, 5.47, 6.322], [4.682, 2.809, 14.172], [2.338, 1.19, 5.757], [6.401, 1.472, 9.755], [5.652, 2.505, 7.39], [5.506, 7.416, 9.556], [6.955, 6.666, 9.764], [8.816, 1.823, 12.803], [0.326, 8.301, 8.382], [10.438, 8.674, 11.689], [5.387, 7.601, 7.991], [7.51, 8.94, 6.924], [8.645, 0.487, 13.658], [4.291, 5.639, 18.104], [2.685, 3.723, 7.725], [7.8, 0.941, 7.515], [0.298, 2.686, 10.766], [9.202, 10.196, 5.369], [6.209, 1.764, 11.332], [0.176, 9.542, 5.7], [9.308, 4.328, 14.842], [9.549, 5.746, 5.621], [2.644, 1.127, 11.106], [7.894, 8.671, 11.525], [5.148, 8.707, 5.729], [6.307, 1.23, 8.162], [0.181, 9.492, 7.314], [1.454, 8.82, 11.056], [5.533, 5.206, 12.981], [9.436, 8.593, 9.228], [4.347, 6.602, 10.274], [7.338, 5.262, 9.038], [5.132, 10.328, 5.985], [8.513, 5.488, 12.684], [1.743, 5.409, 5.785], [5.978, 4.854, 8.227], [10.415, 4.187, 11.271], [0.517, 6.892, 7.592], [3.203, 1.753, 9.676], [4.659, 3.826, 12.934], [0.481, 6.482, 6.018], [0.49, 7.967, 5.232], [2.345, 2.781, 5.3], [3.814, 0.568, 5.44], [5.642, 8.916, 10.202], [1.486, 8.232, 9.526], [9.718, 1.669, 11.423], [2.765, 4.144, 6.155], [6.256, 7.944, 6.66], [7.984, 4.378, 10.241], [6.116, 0.23, 12.048], [8.501, 5.274, 7.897], [5.044, 2.871, 11.602], [6.557, 0.323, 5.322], [7.849, 10.387, 6.253], [6.324, 9.137, 11.643], [2.364, 8.066, 12.153], [1.267, 0.123, 5.128], [0.791, 2.586, 9.241], [5.297, 0.058, 7.611], [2.272, 2.344, 8.471], [1.971, 1.234, 7.341], [5.749, 4.013, 6.836], [7.004, 6.656, 6.042], [9.216, 8.115, 10.754], [10.076, 2.175, 23.437], [8.457, 8.081, 14.813], [7.306, 4.067, 20.281], [9.042, 5.958, 19.452], [1.426, 9.697, 17.548], [3.678, 3.924, 23.864], [2.236, 7.423, 22.342], [4.827, 5.672, 23.43], [4.38, 8.951, 20.022], [1.583, 2.181, 15.072], [9.607, 0.41, 16.243], [10.074, 5.674, 23.445], [6.076, 5.673, 21.845], [6.118, 0.422, 23.811], [0.135, 2.426, 19.888], [2.095, 3.431, 20.085], [8.927, 7.426, 23.872], [5.649, 8.123, 12.727], [8.93, 0.431, 23.872], [2.298, 0.425, 20.218], [8.928, 3.923, 23.867], [4.825, 9.17, 23.436], [1.083, 9.283, 19.437], [0.826, 9.168, 21.86], [3.321, 1.778, 17.689], [6.74, 2.12, 19.644], [10.191, 4.357, 19.696], [0.869, 3.926, 23.81], [6.898, 1.664, 17.628], [5.171, 7.264, 20.073], [10.046, 0.101, 19.678], [3.354, 9.171, 22.048], [7.787, 7.484, 20.273], [0.576, 2.118, 17.944], [4.312, 7.147, 16.872], [8.605, 2.176, 22.048], [0.87, 0.425, 23.81], [7.491, 7.425, 22.338], [5.89, 6.999, 15.697], [3.678, 7.423, 23.862], [10.077, 9.174, 23.447], [5.693, 5.383, 19.625], [8.604, 9.177, 22.061], [3.35, 5.673, 22.047], [8.981, 1.953, 17.284], [0.833, 2.174, 21.854], [5.012, 3.36, 19.54], [7.925, 9.029, 17.527], [0.824, 5.678, 21.858], [3.357, 2.172, 22.053], [6.119, 3.93, 23.81], [3.495, 2.065, 19.635], [3.679, 0.421, 23.866], [8.117, 9.945, 15.344], [3.162, 4.558, 12.786], [2.659, 6.842, 15.937], [2.566, 8.012, 20.056], [7.492, 0.426, 22.344], [10.119, 7.896, 19.502], [8.603, 5.676, 22.057], [6.118, 7.419, 23.806], [8.494, 9.234, 19.474], [7.489, 3.926, 22.338], [1.824, 0.946, 16.602], [4.825, 2.173, 23.443], [4.986, 0.582, 19.519], [6.079, 2.179, 21.86], [7.199, 5.789, 18.398], [0.868, 7.425, 23.82], [6.079, 9.169, 21.853], [2.24, 3.922, 22.337], [2.242, 0.422, 22.339], [8.063, 5.303, 15.144], [0.738, 7.674, 14.553], [4.501, 8.895, 17.953], [8.746, 2.309, 19.213], [3.961, 6.654, 12.236], [7.016, 6.557, 13.74], [7.881, 6.883, 16.7], [5.077, 0.344, 17.225], [7.426, 0.286, 20.275], [6.232, 0.015, 15.362], [3.566, 0.664, 12.277], [0.266, 5.047, 14.605], [1.416, 3.526, 13.59], [4.625, 0.734, 14.049], [7.423, 2.378, 12.199], [9.692, 6.197, 17.605], [9.455, 3.067, 13.695], [1.491, 4.896, 17.623], [3.476, 0.127, 15.686]]}, "structure_after_r2SCAN": {"cell_angstrom": [10.5, 10.5, 29.0], "elements": "Si O O O O O O Si O Si O O Si O Si Si O O O O O O O Si O Si Si Si O Si O O Si O Si O O O Si Si O O O O O O Si Si O O O O O O Si Si O O O O O Si Si O O O O Si O Si O Si Hf O O Hf O O Hf Hf Hf O O Hf O O Hf O O O O O O Hf Hf O O Hf O O O O O O O O Hf O O Hf O O Hf Hf O O Hf O O O O O O Hf O Hf O O O Hf O O O Hf Hf Hf Hf O O O O O Hf Hf O Ba O O Lu Lu Lu Lu O O O O Lu Lu O O O Ba O", "tags": "1110101010101110100110010101011000111110100101100001110011010011010000012111122211122211212122121112111211122212212212112221211112122121212122221111111111111111111", "positions_angstrom": [[9.149, 5.099, 11.195], [1.847, 10.384, 10.83], [9.755, 3.571, 16.164], [4.388, 4.452, 6.013], [9.607, 6.506, 10.555], [7.135, 4.186, 5.946], [1.774, 2.372, 11.635], [8.097, 5.47, 6.322], [5.116, 2.827, 14.148], [2.338, 1.19, 5.757], [6.495, 1.481, 9.74], [5.652, 2.505, 7.39], [5.574, 7.447, 9.56], [7.003, 6.664, 9.739], [9.025, 1.828, 12.803], [0.326, 8.301, 8.382], [10.535, 8.681, 11.668], [5.387, 7.601, 7.991], [7.51, 8.94, 6.924], [8.896, 0.505, 13.663], [4.797, 5.656, 18.018], [2.685, 3.723, 7.725], [7.8, 0.941, 7.515], [0.397, 2.66, 10.754], [9.202, 10.196, 5.369], [6.41, 1.802, 11.317], [0.176, 9.542, 5.7], [9.612, 4.382, 14.76], [9.549, 5.746, 5.621], [2.796, 1.152, 11.089], [7.992, 8.546, 11.604], [5.148, 8.707, 5.729], [6.307, 1.23, 8.162], [0.181, 9.492, 7.314], [1.552, 8.81, 11.052], [5.772, 5.291, 12.988], [9.451, 8.595, 9.242], [4.424, 6.686, 10.34], [7.347, 5.246, 9.039], [5.132, 10.328, 5.985], [8.665, 5.432, 12.646], [1.743, 5.409, 5.785], [5.978, 4.854, 8.227], [10.501, 4.162, 11.181], [0.517, 6.892, 7.592], [3.27, 1.772, 9.631], [4.973, 3.868, 12.94], [0.481, 6.482, 6.018], [0.49, 7.967, 5.232], [2.345, 2.781, 5.3], [3.814, 0.568, 5.44], [5.807, 8.948, 10.182], [1.517, 8.27, 9.501], [9.869, 1.607, 11.404], [2.765, 4.144, 6.155], [6.256, 7.944, 6.66], [8.027, 4.368, 10.224], [6.336, 0.247, 12.016], [8.501, 5.274, 7.897], [5.302, 2.964, 11.565], [6.557, 0.323, 5.322], [7.849, 10.387, 6.253], [6.456, 9.141, 11.643], [2.457, 8.048, 12.152], [1.267, 0.123, 5.128], [0.813, 2.541, 9.217], [5.297, 0.058, 7.611], [2.272, 2.344, 8.471], [1.971, 1.234, 7.341], [5.749, 4.013, 6.836], [7.004, 6.656, 6.042], [9.318, 8.082, 10.768], [10.633, 2.193, 23.325], [8.824, 8.132, 14.751], [7.822, 4.069, 20.181], [9.618, 6.022, 19.306], [1.878, 9.672, 17.421], [4.235, 3.942, 23.752], [2.792, 7.44, 22.23], [5.383, 5.69, 23.318], [4.931, 8.981, 19.936], [1.978, 2.255, 15.05], [10.084, 0.426, 16.131], [10.631, 5.692, 23.334], [6.633, 5.691, 21.733], [6.675, 0.44, 23.699], [0.628, 2.459, 19.799], [2.614, 3.441, 19.964], [9.483, 7.443, 23.76], [5.732, 8.199, 12.752], [9.486, 0.449, 23.76], [2.857, 0.421, 20.113], [9.484, 3.941, 23.755], [5.382, 9.188, 23.324], [1.626, 9.299, 19.343], [1.382, 9.186, 21.748], [3.775, 1.794, 17.599], [7.259, 2.13, 19.527], [10.722, 4.399, 19.546], [1.426, 3.944, 23.698], [7.424, 1.632, 17.503], [5.714, 7.292, 19.964], [10.595, 0.129, 19.592], [3.91, 9.189, 21.936], [8.341, 7.51, 20.165], [1.052, 2.144, 17.848], [4.749, 7.179, 16.818], [9.162, 2.193, 21.936], [1.426, 0.442, 23.698], [8.048, 7.442, 22.227], [6.315, 7.059, 15.661], [4.234, 7.44, 23.751], [10.634, 9.192, 23.335], [6.228, 5.399, 19.527], [9.161, 9.194, 21.949], [3.907, 5.691, 21.935], [9.478, 1.978, 17.179], [1.389, 2.191, 21.743], [5.533, 3.381, 19.413], [8.41, 9.06, 17.46], [1.381, 5.695, 21.746], [3.913, 2.189, 21.942], [6.676, 3.947, 23.699], [4.019, 2.09, 19.538], [4.235, 0.438, 23.755], [8.484, 9.958, 15.374], [3.443, 4.527, 12.814], [3.138, 6.836, 15.814], [3.11, 8.034, 19.956], [8.049, 0.443, 22.232], [10.671, 7.928, 19.4], [9.16, 5.694, 21.945], [6.674, 7.437, 23.694], [9.035, 9.269, 19.4], [8.046, 3.944, 22.226], [2.258, 0.957, 16.523], [5.382, 2.19, 23.331], [5.523, 0.621, 19.414], [6.636, 2.197, 21.748], [7.74, 5.809, 18.322], [1.425, 7.443, 23.708], [6.636, 9.186, 21.741], [2.797, 3.94, 22.226], [2.798, 0.439, 22.228], [8.369, 5.347, 15.092], [1.088, 7.795, 14.75], [4.974, 8.939, 17.87], [9.253, 2.332, 19.112], [4.095, 6.678, 12.327], [7.292, 6.654, 13.686], [8.33, 6.905, 16.619], [5.508, 0.384, 17.134], [7.962, 0.303, 20.165], [6.588, -0.007, 15.289], [3.794, 0.807, 12.237], [0.552, 5.113, 14.473], [1.682, 3.542, 13.537], [4.987, 0.745, 13.965], [7.627, 2.38, 12.203], [10.218, 6.285, 17.441], [9.712, 3.08, 13.649], [1.995, 4.79, 17.414], [3.864, 0.128, 15.598]]}, "run_times": ["melt and quench of 2 cells with the learned potential PET-MAD, 64 runs (163 atoms): 1,997 to 6,034 s each on 4 vCPUs (AMD EPYC, Intel Xeon).", "r²SCAN relaxation, 128 runs (163 atoms): 150 to 2,032 s each on 16 vCPUs (AMD EPYC, Intel Xeon).", "HSE06 single point, 4 runs (163 atoms): 460 to 1,134 s each on 16 vCPUs (AMD EPYC, Intel Xeon)."]}